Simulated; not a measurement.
{"formula": "BiPdF6", "space_group": "Fm-3m", "property": "magnetic ordering temperature, exchange couplings and magnons", "method": {"name": "r²SCAN linear response, with a classical Monte Carlo", "program": "The DFT code and UppASD 6.0.2"}, "notes": ["These values belong to the calculated collinear order, which may well not be the real one, and another order would have others.", "The spins are turned slightly, with all the electrons free to relax, and the energy is mapped on E = −Σ J e·e over pairs of unit vectors, so a positive J favours parallel spins.", "The Curie–Weiss temperature is much rougher than an ordering temperature, and can have the wrong sign where couplings compete.", "A coupling's neighbours are the number of such pairs that an atom of its first site has, on average.", "The values leave out spin–orbit coupling.", "The remaining notes are on the crystal's structure and ground state.", "Without a U, r²SCAN can turn an insulating oxide or halide with moments into a metal.", "r²SCAN can give a metal moments that are too large, or that the real one lacks, and can choose the wrong order."], "caution": "Some of these results are doubtful; see the notes after them.", "structure": {"cell": {"a": 8.494}, "sites": [["Bi", "4a", 0, 0, 0], ["Pd", "4b", 0.5, 0.5, 0.5], ["F", "24e", 0.2604, 0, 0]], "relaxed_in": "r²SCAN", "starting_structure": "a calculated one from the Alexandria database"}, "values": {"curie_temperature_K": 386, "mean_field_temperature_K": 445, "curie_weiss_temperature_K": 445, "model_keeps_the_order": true, "magnon_bandwidth_meV": 371, "spin_wave_stiffness_meV_Å2": 2250, "exchange_stiffness_pJ_per_m": 5.9, "mean_spins_with_what_they_induce_μB": {"Pd": 1.0}, "chief_couplings": [{"pair": "Pd–Pd", "distance_Å": 6.01, "neighbours": 4, "J_meV": 7.7}, {"pair": "Pd–Pd", "distance_Å": 6.01, "neighbours": 8, "J_meV": 2.1}, {"pair": "Pd–Pd", "distance_Å": 8.49, "neighbours": 6, "J_meV": 11.1}, {"pair": "Pd–Pd", "distance_Å": 10.4, "neighbours": 8, "J_meV": -0.2}, {"pair": "Pd–Pd", "distance_Å": 10.4, "neighbours": 16, "J_meV": -0.03}, {"pair": "Pd–Pd", "distance_Å": 12.01, "neighbours": 4, "J_meV": -0.32}, {"pair": "Pd–Pd", "distance_Å": 12.01, "neighbours": 8, "J_meV": -0.2}, {"pair": "Pd–Pd", "distance_Å": 13.43, "neighbours": 16, "J_meV": 0.45}, {"pair": "Pd–Pd", "distance_Å": 13.43, "neighbours": 8, "J_meV": 0.16}]}, "ground_state": {"method": "r²SCAN", "program": "dft", "energy_above_hull_meV_per_atom": 95, "magnetic_order": "ferromagnetic"}, "notes_on_the_results": {"notes": ["An oxide or a halide without a gap is often a false metal, whose couplings can be far from the real crystal's.", "In this calculation it is a metal.", "All of one atom's couplings add up to: Pd +115 meV. The model fades them out between 12 and 24 Å, and each sum is of the faded ones, though the chief couplings are given whole. Pairs that the crystal's symmetry relates have different couplings in this order, which no Heisenberg model on a rigid lattice would give. One cause may be that the order strains the cell, so that the pairs' lengths differ from those listed by up to 0.05 Å. The couplings are therefore averaged for all but the magnons, and then add up to: Pd +115 meV.", "In the model this order is stable against every small turn, so no spiral, canting or other order lies lower.", "Moments this small change their size as they turn, which the model leaves out, so the temperatures may be wrong by a factor of two or more.", "The magnons are from linear spin-wave theory without anisotropy. The higher magnons would be broadened by the electrons' spin flips. The model holds these small moments at a fixed size, so its magnons may be far off.", "The response is on a k-mesh of 600 points, with a smearing of 0.1 eV.", "A metal's distant couplings converge slowly. In our test on 142 metals of up to 16 atoms, by the force theorem, a k-mesh 1.5 times as fine, with the couplings faded out by 36 Å, changed the mean-field temperature by a median 1%. It changed those stiffnesses and magnon speeds that we would give as values by a median 3%, and one in ten by over 14%, and it reversed the order's stability against small turns in 9 of the metals.", "The remaining notes are on the crystal's structure and ground state.", "A distortion to a lower symmetry strains the crystal by up to 0.4% and shifts atoms by up to 0.02 Å, which is averaged out in the structure that is given."]}, "run_times": {"this_property": ["r²SCAN single point (8 atoms, 5×5×5 k-mesh, spin-polarised, light settings): 10 s on 4 vCPUs (AMD EPYC).", "r²SCAN single point with exchange couplings (8 atoms, 600 k-points, spin-polarised): 7.5 min on 4 vCPUs (Intel Xeon).", "UppASD, classical Heisenberg Monte Carlo temperature scan with the model's ground state and spin waves (1 spin and 188 couplings per cell, supercells of some thousands of spins): 2.7 min on 2 vCPUs (AMD EPYC).", "Together these used 36 vCPU-minutes."]}}